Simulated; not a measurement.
{"formula": "Hf4CuInN2", "space_group": "P-6m2", "property": "plasma frequency and Fermi velocity", "method": {"name": "r²SCAN", "program": "The DFT code and BoltzTraP2 26.3.1", "known_error": "In our tests on 28 metals, its plasma frequencies missed the measured ones by 13% in the median and were mostly too high, most of all in the magnets Fe and FeSn, at 1.7 and 2.6 times the measured."}, "notes": ["BoltzTraP2 interpolated the bands from 132 irreducible k-points. The sums over the Fermi surface are at 300 K, without spin–orbit coupling. The plasma frequency is Drude's, unscreened. All electrons are taken to have one mean free path λ, which isn't calculated. Correlations that make electrons heavier are left out."], "values": {"plasma_frequency_eV": 3.43, "rms_fermi_velocity_1e5_m_per_s": 4.35, "resistivity_times_mean_free_path_1e-16_ohm_m2": 19.8, "lowest_plasma_frequency_eV": 2.21, "highest_plasma_frequency_eV": 3.9, "resistivity_times_mean_free_path_along_best_axis_1e-16_ohm_m2": 15.4, "resistivity_times_mean_free_path_along_worst_axis_1e-16_ohm_m2": 47.1}, "structure": {"cell": {"a": 3.223, "c": 14.071}, "sites": [["Hf", "2g", 0, 0, 0.3258], ["Hf", "2h", "1/3", "2/3", 0.147], ["Cu", "1a", 0, 0, 0], ["In", "1d", "1/3", "2/3", 0.5], ["N", "2i", "2/3", "1/3", 0.2361]], "relaxed_in": "r²SCAN", "starting_structure": "a calculated one from the Open Quantum Materials Database"}, "ground_state": {"method": "r²SCAN", "program": "dft", "energy_above_hull_meV_per_atom": 89, "magnetic_order": "none"}, "notes_on_the_results": {"notes": ["The plasma frequency is 3.90 eV in the ab plane and 2.21 along c, with a root mean square of 3.43. On their own k-mesh, these sums have 0.38 states per eV and atom at the Fermi level.", "The resistivity times λ is 15.4 × 10⁻¹⁶ Ω m² in the ab plane and 47.1 along c, with a harmonic mean of 19.8."]}, "run_times": {"this_property": ["r²SCAN single point with band energies, 2 runs (8 atoms, 432 k-points): 27 s (bands at 72 k-points) and 63 s (bands at 132 k-points) on 4 vCPUs (Intel Xeon).", "r²SCAN single point with band energies (8 atoms, 432 k-points, bands at 320 k-points): 37 s on 16 vCPUs (Intel Xeon).", "BoltzTraP2, band interpolation and Boltzmann transport, 2 runs (8 atoms, 5 bands): 3 s (72 irreducible k-points) and 3 s (132 irreducible k-points) on 4 vCPUs (AMD EPYC).", "Together these used 16 vCPU-minutes."]}}